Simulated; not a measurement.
{"property": "binding of a point defect to a dislocation", "host": "GaAs", "host_structure": "zinc-blende", "dislocation": "Frank partial of vacancy type", "burgers_vector": "1/3⟨111⟩, 3.27 Å long", "line": "⟨110⟩", "fault_plane": "{111}", "core": "Ga core", "form": "a bonding that the learned potential proposed, split or spread over 8 Å", "defect": "Ga in place of As", "series": ["Substitutes for As, and its vacancy, at the Frank partial of vacancy type (Ga core) in GaAs, by defect", "Ga in place of As at the dislocations of GaAs, by dislocation"], "definition": "The defect's energy in the perfect crystal less that at its best place found at the core, each over the same cell without it, so that a positive value means attraction. The defect is defined by the atoms added and removed, and may take any shape. The main value has the Fermi level at the middle of each method's own gap, and on each side the charge that HSE06 makes stable there, among those found. The cores' own bands keep their filling.", "cell": "A periodic cell of 616 atoms, 16.0 Å long along the line, has two straight dislocations of opposite sign, joined by a ribbon of intrinsic stacking fault. Each lies 18 Å from the nearest other, and the cell was strained to cancel its mean stress, except along the line. The two cores are chemically unlike, and can carry opposite charges, which shifts each one's electrostatic potential. One dislocation takes the defect.", "method": "Plane-wave PAW DFT in our DFT code, at 0 K, with no vibrations or spin–orbit coupling. Every run has a cutoff of 330 eV (the middle of its fade, and below the program's default for many elements), with our DFT code's larger frozen core for As, and Gaussian smearing of 0.01 eV. r²SCAN relaxed the structures, at its own lattice. The values in HSE06 and a dielectric-dependent r²SCAN hybrid (8.6% exact exchange, which is 1/ε∞ in r²SCAN) are single points on those. Each supercell's energy follows our DFT code's search for lower electronic states, magnetic ones included. The reference is a perfect supercell of 576 atoms with the same length along the line. Forces are under 0.02 eV/Å, at the k-point (¼, ¼, ¼). Charged cells have Kumagai and Oba's correction, with r²SCAN's static permittivity (a mean of 13.7), and the two cells are aligned by the potential at the atoms farthest from the cores. A charge counts only where our own test finds its carriers bound to the defect, and not spread through the cell or along a core. A carrier that only a hybrid's own relaxation would trap is missed.", "search": "At the core the learned potential PET-MAD made 61 relaxations, from unlike sites and from random leaps. At each charge of the main search another learned potential relaxed 41 starts. DFT relaxed 34 structures: the lowest of those and some sites picked for their strain or bonding, and at other charges its own lowest and some with a bond opened. The perfect crystal was searched likewise, with 15 in DFT.", "known_errors": "This kind of calculation missed its small check against measurements. In Si, r²SCAN binds neutral O 44% and neutral B 90% more strongly than measured, and neutral Au 53% more weakly, though measurements average over sites. A weaker check of sites, mostly against images of nitride alloys, passed with 9 of 10: in eight cases in GaN, AlN and diamond (four from one experiment) r²SCAN puts the solute on the observed side of the core, as its size alone would, and in GaN it picks the dislocation that gathers more Al, but not the one that gathers more Mg. Binding energies in other hosts, and the charge levels, are unchecked. In 15 repeats, a cell with 1.8 times the atoms changed r²SCAN's binding by 0.025 eV (3%) on average, and by up to 0.08 eV (20%) for a charged dopant in GaAs. In 5, a longer line changed it by 0.016 eV (1%) on average. In 29 random cases, two searches from different seeds, one twice as wide and neither with exchanges of atoms, gave main values within 0.05 eV in 25. For a vacancy and an interstitial in SiC they differed by 0.6 and 0.7 eV (19 and 66%). In 6 cases the energy at some charge differed by over 0.1 eV, so the other charges and the levels are less sure. On 67 bindings in 14 semiconductors, r²SCAN in VASP differed by 0.024 eV (2%) on average, and at most by 0.18 eV (43%), for Cu in InP. That leaves out five in which VASP ended in another spin state, and those in which it gave no value. In 58 tests of r²SCAN, PBEsol and RPBE on small cells, these settings gave forces within 0.5% of those at 600 eV with the default cores.", "charge": {"at_the_core": 0, "in_the_perfect_crystal": -1}, "binding_energy_eV": {"r²SCAN": 0.85, "HSE06": 0.96, "dielectric-dependent r²SCAN hybrid": 0.84}, "agreement": "All find attraction. They span 0.12 eV, or 14% of their mean size.", "by_charge": {"+2": {"r²SCAN at the core": "5 Ga at 2.52–2.60 Å, 0.0 μB, but not stable while the clean core is neutral, so the core itself may hold these carriers", "r²SCAN in the perfect crystal": "4 Ga at 2.40–2.53 Å, 0.0 μB, and metastable, as freeing carriers to a band gains 0.10 eV"}, "+1": {"r²SCAN at the core": "5 Ga at 2.50–2.60 Å, 1.0 μB", "r²SCAN in the perfect crystal": "4 Ga at 2.42–2.57 Å, 1.0 μB", "binding_eV": {"r²SCAN": 1.18, "HSE06": 1.34}}, "0": {"r²SCAN at the core": "4 Ga at 2.40–2.77 Å, 0.0 μB", "r²SCAN in the perfect crystal": "4 Ga at 2.40–2.49 Å, 0.0 μB", "binding_eV": {"r²SCAN": 1.12, "HSE06": 1.31}}, "−1": {"r²SCAN at the core": "5 Ga at 2.43–2.51 Å, 1.0 μB", "r²SCAN in the perfect crystal": "4 Ga at 2.38–2.52 Å, 1.0 μB", "binding_eV": {"r²SCAN": 0.82, "HSE06": 0.86}}, "−2": {"r²SCAN at the core": "4 Ga at 2.44–2.49 Å, 0.0 μB", "r²SCAN in the perfect crystal": "4 Ga at 2.36 Å, 0.0 μB", "binding_eV": {"r²SCAN": 0.84, "HSE06": 0.91}}}, "charge_levels": {"about": "Transitions between the charges that count, in eV above the perfect crystal's valence edge, so with no shallow, hydrogen-like ones. HSE06 has only the charges that r²SCAN makes stable, or nearly so, in or near its gap, at the core or in the crystal. The core's are given only within the window in which the clean core stays neutral, as judged by the clean array's bands and by opening a bond to trap two carriers.", "r²SCAN": {"crystal's_gap": 0.96, "in_the_perfect_crystal": {"+1/0": 0.05, "0/−1": 0.21, "−1/−2": 0.52}, "window": [0.09, 0.85], "at_the_core": {"0/−2": 0.51}, "binding_eV_with_the_Fermi_level_at_the_window's_ends": [1.13, 0.84]}, "HSE06": {"crystal's_gap": 1.36, "in_the_perfect_crystal": {"+1/0": 0.13, "0/−1": 0.33, "−1/−2": 0.73}, "window": [0.1, 1.22], "at_the_core": {"+1/0": 0.16, "0/−2": 0.73}, "binding_eV_with_the_Fermi_level_at_the_window's_ends": [1.34, 0.91]}}, "by_place": {"about": "r²SCAN's binding at each unlike place that it relaxed, with the charge 0 there and in the perfect crystal.", "columns": ["x from the core's middle (Å)", "y", "the clean site's volume (% over the crystal's)", "nearest atoms", "binding (eV)"], "rows": [[3.1, -2.5, 5.3, "4 Ga at 2.40–2.77 Å", 1.12], [-1.1, -0.6, -3.0, "5 Ga at 2.41–2.56 Å", 1.1], [-1.0, -0.6, -7.1, "5 Ga at 2.42–2.56 Å", 1.08], [5.1, 1.0, 14.7, "4 Ga at 2.46–2.68 Å", 0.74], [5.4, 1.7, 14.7, "3 Ga at 2.41–2.43 Å", 0.42], [14.6, -5.5, 0.1, "4 Ga at 2.37–2.56 Å", 0.07, "between the dislocations"]]}, "structures_in_r²SCAN": {"about": "Of the main states. Atoms are given in Å from the guest, with z along the line, and at the core y normal to {111}. The crystal's nearest neighbours are 2.45 Å apart. A Löwdin charge depends on its basis, and suits only a comparison of the two places.", "clean_core": {"period_ang": 8.02, "in_8.02_ang_of_line": {"rings_of_3_4_5_or_7_atoms": {"4": 2, "5": 7, "7": 6}, "atoms_without_their_four_usual_neighbours": {"As bonded to 5 Ga": 2, "Ga bonded to 3 As and 1 Ga": 6}}, "shortest_and_longest_bonds_ang": {"Ga–As": [2.38, 2.72], "Ga–Ga": [2.4, 2.47]}, "least_and_greatest_bond_angle_deg": [75, 157]}, "at_the_core": {"ang_from_the_core's_middle": 4.0, "side": "away from the extra half-plane (stretched)", "clean_site's_Voronoi_volume_percent_over_the_crystal's": 5.3, "clean_site's_neighbours": {"Ga": 4}, "electron's_potential_energy_at_the_clean_site_over_the_far_atoms'_eV": -0.0, "nearest_atoms": "4 Ga at 2.40–2.77 Å", "ang_off_its_site": 0.32, "host_atoms_that_moved_over_0.3_bonds": 0, "Lowdin_charge_e": -0.09, "moment_added_to_the_cell_muB": 0.0, "atoms": ["Ga 0.00 0.00 0.00", "Ga -1.27 -0.15 2.03", "Ga -1.27 -0.15 -2.03", "Ga 2.15 1.16 0.01", "Ga -0.21 -2.76 -0.01", "Ga -2.27 2.13 1.88", "Ga -2.28 2.13 -1.90", "As 3.40 0.26 -1.97", "As 3.40 0.27 1.99", "As 0.00 -0.32 4.07", "As 0.00 -0.32 -4.08", "As 1.13 -3.42 1.95", "As 1.14 -3.44 -1.96", "As -3.41 -1.29 2.02", "As -3.42 -1.27 -2.04", "As 2.32 3.71 0.00"]}, "in_the_perfect_crystal": {"nearest_atoms": "4 Ga at 2.38–2.52 Å", "ang_off_its_site": 0.07, "host_atoms_that_moved_over_0.3_bonds": 0, "Lowdin_charge_e": -0.25, "moment_added_to_the_cell_muB": 1.0, "guest's_Hirshfeld_moment_muB": 0.2, "charge_correction_eV": 0.05, "atoms": ["Ga 0.00 0.00 0.00", "Ga -1.19 0.84 1.88", "Ga 2.22 0.85 -0.11", "Ga -0.08 -2.38 -0.13", "Ga -1.19 0.81 -2.07", "As 1.10 -3.25 1.90", "As 3.44 0.04 1.91", "As -0.06 0.03 3.94", "As -1.18 3.28 -2.04", "As -1.20 3.30 1.99", "As -3.52 0.03 1.99", "As 3.48 0.03 -2.06", "As 2.32 3.31 -0.05", "As 1.13 -3.30 -2.07", "As -2.36 -3.30 -0.06", "As -3.51 0.00 -2.04", "As -0.01 0.00 -4.06"]}}, "run_times": ["r²SCAN relaxation of the host alone in the dipole's cell, with a search for lower electronic states, in our DFT code (616 atoms): 56 s on one H200.", "a search of a defect's sites and shapes, with the learned potential PET-MAD, 2 runs (576 to 616 atoms): 160 to 379 s each on 16 vCPUs (AMD EPYC, Intel Xeon).", "r²SCAN relaxation of the defect in the dipole's cell, with a search for lower electronic states, in our DFT code, 34 runs (616 atoms): 55 to 195 s each on one H100.", "relaxations with a learned potential, and not DFT, 10 runs (576 to 616 atoms): 6 to 11 s each on one shared H100.", "r²SCAN relaxation of the host after the guest has left, in the dipole's cell, with a search for lower electronic states, in our DFT code, 3 runs (616 atoms): 56 to 58 s each on one H100.", "HSE06 single point of the defect in the dipole's cell, with a search for lower electronic states, in our DFT code, 6 runs (616 atoms): 122 to 149 s each on one H100.", "HSE06 single point of the host alone in the dipole's cell, with a search for lower electronic states, in our DFT code (616 atoms): 108 s on one H200.", "r²SCAN relaxation of carriers that the clean core traps, in the dipole's cell, with a search for lower electronic states, in our DFT code, 2 runs (616 atoms): 59 to 102 s each on one H200.", "HSE06 single point of carriers that the clean core traps, in the dipole's cell, with a search for lower electronic states, in our DFT code (616 atoms): 102 s on one H200.", "dielectric-dependent r²SCAN hybrid single point of the defect in the dipole's cell, with a search for lower electronic states, in our DFT code (616 atoms): 158 s on one H100.", "dielectric-dependent r²SCAN hybrid single point of the host alone in the dipole's cell, with a search for lower electronic states, in our DFT code (616 atoms): 134 s on one H200.", "r²SCAN relaxation of the host alone in the perfect supercell, with a search for lower electronic states, in our DFT code (576 atoms): 41 s on one H100.", "r²SCAN relaxation of the defect in the perfect supercell, with a search for lower electronic states, in our DFT code, 9 runs (576 atoms): 51 to 236 s each on one H200.", "r²SCAN relaxation of the defect in the perfect supercell, with a search for lower electronic states, in our DFT code, 6 runs (576 atoms): 48 to 174 s each on one H100.", "HSE06 single point of the defect in the perfect supercell, with a search for lower electronic states, in our DFT code, 4 runs (576 atoms): 88 to 1,352 s each on one H200.", "HSE06 single point of the host alone in the perfect supercell, with a search for lower electronic states, in our DFT code (576 atoms): 87 s on one H200.", "HSE06 single point of the defect in the perfect supercell, with a search for lower electronic states, in our DFT code (576 atoms): 174 s on one H100.", "dielectric-dependent r²SCAN hybrid single point of the defect in the perfect supercell, with a search for lower electronic states, in our DFT code (576 atoms): 130 s on one H200.", "dielectric-dependent r²SCAN hybrid single point of the host alone in the perfect supercell, with a search for lower electronic states, in our DFT code (576 atoms): 114 s on one H200."]}